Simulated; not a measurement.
{"formula": "La2FeC2", "space_group": "Pnma", "property": "electric field gradients and quadrupole couplings", "method": {"name": "r²SCAN", "program": "dft", "known_error": "In our tests on 74 crystals, none a known magnet or with a U, 83 quadrupole couplings lay typically 10% from the measured ones, but small ones can be far off, and in four salts with nearly degenerate d orbitals Fe's Mössbauer splittings were mostly 1.6 to 3 times too large."}, "notes": ["The gradients are for atoms at rest. Vzz is the tensor's principal value of largest size. A coupling is the size of eQVzz/h, for the isotope's tabulated quadrupole moment Q (Stone, IAEA, INDC(NDS)-0833, 2021). A site's number counts its element's sites in the structure's order.", "The gradients are those of the magnetic state, whose order, uneven filling of the orbitals or slight distortion can give a site a gradient or an asymmetry that the structure's symmetry forbids. Where it makes a site's atoms differ, the largest is given. An NQR line leaves out the hyperfine field of that order, which would split it.", "The remaining notes are on the crystal's structure and ground state.", "r²SCAN puts the magnetic metals Cr, Fe and Co too low in energy beside many of their compounds, so one that has been made can seem unstable, most of all where that element is among its competing phases.", "r²SCAN can give a metal moments that are too large, or that the real one lacks, and can choose the wrong order."], "caution": "Some of these results are doubtful; see the notes after them.", "structure": {"cell": {"a": 6.057, "b": 5.298, "c": 11.163}, "sites": [["La", "4c", 0.0519, 0.25, 0.2099], ["La", "4c", 0.2288, 0.25, 0.5453], ["Fe", "4c", 0.2379, 0.25, 0.8371], ["C", "4c", 0.2278, 0.25, -0.002], ["C", "4c", 0.4911, 0.25, 0.7526]], "relaxed_in": "r²SCAN", "starting_structure": "a guess, made by putting other elements into a known structure and scaling its cell"}, "values": {"sites": {"La1": {"Vzz_1e21_V_per_m2": 27.3, "asymmetry": 0.88, "Vzz_axis": "at 75° to its shortest bond (to C)", "isotope": "139La", "quadrupole_coupling_size_MHz": 136, "highest_NQR_line_MHz": 26.8}, "La2": {"Vzz_1e21_V_per_m2": 4.17, "asymmetry": 0.68, "Vzz_axis": "towards a neighbouring C", "isotope": "139La", "quadrupole_coupling_size_MHz": 20.8, "highest_NQR_line_MHz": 4.23}, "Fe": {"Vzz_1e21_V_per_m2": 4.74, "asymmetry": 0.23}, "C1": {"Vzz_1e21_V_per_m2": -2.53, "asymmetry": 0.21}, "C2": {"Vzz_1e21_V_per_m2": -2.59, "asymmetry": 0.28}}}, "ground_state": {"method": "r²SCAN", "program": "dft", "energy_above_hull_meV_per_atom": 123, "magnetic_order": "antiferromagnetic"}, "notes_on_the_results": {"notes": ["At Fe, C1 and C2, a coarser mesh of k-points may change the gradient by up to a quarter, or by 0.04 × 10²¹ V/m² where it is small.", "Where the asymmetry is near 1, Vzz's sign and axis say little.", "The remaining notes are on the crystal's structure and ground state.", "The crystal's relaxation moved far from the starting structure."]}, "run_times": {"this_property": ["r²SCAN single point with electric field gradients, 2 runs (20 atoms, spin-polarised): 2.0 min (252 k-points) and 3.2 min (540 k-points) on 16 vCPUs."]}}